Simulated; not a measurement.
{"formula": "Si2H2S3", "space_group": "P-42_1c", "property": "spin–orbit splittings at the band edges", "method": {"name": "r²SCAN with spin–orbit coupling", "program": "dft", "known_error": "In our tests on 11 semiconductors with no atom heavier than tellurium, r²SCAN's split-off energies were typically 5% under the measured ones (in Carrier and Wei, arXiv:cond-mat/0403409), while its gaps are usually too narrow, and its spin splittings have had only one test against measurement (Sakano et al., arXiv:1205.3005)."}, "notes": ["The bands, and so the gap, were made self-consistent with spin–orbit coupling, with no atom moved.", "The remaining notes are on the crystal's structure and ground state.", "In a crystal of molecules, the gap in r²SCAN+rVV10 was typically 35 to 45% narrower than by G₀W₀ in our tests."], "structure": {"cell": {"a": 7.661, "c": 8.725}, "sites": [["Si", "8e", 0.0664, 0.2083, 0.1341], ["H", "8e", 0.1112, 0.3593, 0.2312], ["S", "4c", 0, 0, 0.2862], ["S", "8e", 0.1503, 0.706, 0.9984]], "relaxed_in": "r²SCAN+rVV10", "starting_structure": "a calculated one from the Materials Project"}, "values": {"r²SCAN_gap_without_the_coupling_eV": 3.61, "r²SCAN_gap_with_the_coupling_eV": 3.61, "valence_top_at": "Γ", "conduction_bottom_at": "Γ", "valence_spin_splitting_meV": 0, "valence_spin_splitting_coefficient_α_eV_Å": "under 0.05", "conduction_spin_splitting_meV": 0, "conduction_spin_splitting_coefficient_α_eV_Å": "under 0.05"}, "ground_state": {"method": "r²SCAN+rVV10", "program": "dft", "energy_above_hull_meV_per_atom": 0, "magnetic_order": "none"}, "notes_on_the_results": {"notes": ["Without the coupling, neither edge is a threefold level that lies clear of the other bands, so no split-off energy is given.", "Spins at the valence edge: the band's two branches lie within 1 meV of each other. Near Γ they have no splitting that is linear in k, or one with a coefficient under 0.05 eV Å.", "Spins at the conduction edge: the band's two branches lie within 1 meV of each other. Near Γ they have no splitting that is linear in k, or one with a coefficient under 0.05 eV Å.", "The remaining notes are on the crystal's structure and ground state.", "An estimate puts this formula's other structure higher. It rests on a stored DFT result in the DFT code's r²SCAN, shifted by a fit to the scale of the DFT code's r²SCAN+rVV10. Only the shift depends on a structure that a learned potential relaxed."]}, "run_times": {"this_property": ["r²SCAN single point (28 atoms, 3×3×3 k-mesh): 11 s on 4 vCPUs (AMD EPYC).", "r²SCAN single point (28 atoms, 5×5×5 k-mesh): 10 s on 16 vCPUs (AMD EPYC).", "r²SCAN single point with band energies (28 atoms, 3×3×3 k-mesh, bands at 29 k-points): 13 s on 16 vCPUs (AMD EPYC).", "r²SCAN single point with band energies (28 atoms, 3×3×3 k-mesh, bands at 6 k-points): 13 s on 4 vCPUs (AMD EPYC).", "r²SCAN+SOC single point with band energies (28 atoms, 3×3×3 k-mesh, with a search for the band edges over many further k-points): 80 s on 16 vCPUs (AMD EPYC).", "Together these used 29 vCPU-minutes."]}}